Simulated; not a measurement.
{"formula": "K2NaMoF6", "space_group": "Fm-3m", "property": "quasiparticle band gap", "method": {"name": "G₀W₀ from r²SCAN, without phonons or spin–orbit coupling, but for the values that name the coupling", "program": "VASP 6.6.1", "known_error": "We have no test on such magnets, and in our tests on 16 magnetic insulators of 3d metals, G₀W₀ from r²SCAN missed the measured gap, mostly an optical one, by 0.35 eV on average and by 1.1 at worst, and was usually too narrow."}, "notes": ["The d orbitals of Mo are filled as in the ground state, but neither r²SCAN nor G₀W₀ has a U.", "The least direct gap is taken within one spin.", "Excitations within a partly filled d shell can absorb light far below this gap.", "VASP gives the quasiparticle levels, in the ground state's magnetic order, and our own scripts extrapolate them in k-points and basis and interpolate them between k-points.", "The remaining notes are on the crystal's structure and ground state.", "A real form can lie above another if it is made at high pressure or temperature. DFT can also misrank two forms, as r²SCAN puts rutile above anatase, and hcp Co above bcc.", "The gap in r²SCAN+U may be too narrow, but a U on Mo or W can also open a gap in a crystal that is really a metal.", "r²SCAN+U can choose the wrong magnetic order, or give one to a crystal that really has none."], "caution": "The crystal's structure or ground state is in some doubt; see the notes after the results.", "structure": {"cell": {"a": 8.498}, "sites": [["K", "8c", 0.25, 0.25, 0.25], ["Na", "4a", 0, 0, 0], ["Mo", "4b", 0.5, 0.5, 0.5], ["F", "24e", 0.2585, 0, 0]], "relaxed_in": "r²SCAN+U (U = 2.7 eV on Mo)", "starting_structure": "a measured one from the Crystallography Open Database"}, "values": {"band_gap_eV": 6.19, "gap_type": "indirect", "valence_top_at": "W", "conduction_bottom_at": "Γ", "least_direct_gap_eV": 6.38, "least_direct_gap_at": "Γ", "numerical_error_eV": 0.11, "band_gap_with_spin_orbit_eV": 6.15, "band_gap_in_r²SCAN_eV": 3.03, "distance_between_the_two_spins'_valence_tops_eV": 4.98, "distance_between_the_two_spins'_conduction_bottoms_eV": 0.14, "quasiparticle_weight_at_valence_top": 0.83, "quasiparticle_weight_at_conduction_bottom": 0.89}, "ground_state": {"method": "r²SCAN+U", "program": "our DFT code", "energy_above_hull_meV_per_atom": 8, "band_gap_eV": 4.31, "magnetic_order": "ferromagnetic", "kind_of_order_is_decided_in_this_method": false}, "notes_on_the_results": {"notes": ["Both edges belong to the majority spin.", "The valence top of the majority spin lies 4.98 eV above the other spin's, and the conduction bottom of the majority spin lies 0.14 eV below the other spin's. The two bottoms lie 0.24 eV apart in r²SCAN+U and 0.06 eV apart in r²SCAN (with the other spin's lower).", "By their charge within the atoms' spheres, the states at the top are 67% Mo d and 18% F p, and those at the bottom 9% F s. Those at the other spin's bottom are 9% F s. At the bottom and the other spin's bottom, most of the charge lies between the spheres. At the k-points that were calculated, the lowest empty level with 35% or more of its charge in d orbitals lies 0.43 eV above the bottom. It has 69% in them, with most on Mo. In r²SCAN a d level is the lowest. In these runs r²SCAN's own gap is 3.03 eV, and these two states lie 3.10 eV apart in it. The electrons' permittivity ε∞, in the RPA on r²SCAN's orbitals, is 2.0 on the finest mesh. The quasiparticles' weights Z are 0.83 at the top and 0.89 at the bottom.", "Convergence: meshes of 4 and 32 k-points, with the screening and the empty bands cut off at 100 eV, put the two edge states 5.59 eV apart. Extrapolating the mesh changes that by 0.00 eV, and extrapolating the basis by +0.61 eV. These steps are numerical, and only their sum is G₀W₀'s gap. The basis's effect was found on a coarse mesh, with cutoffs of up to 360 eV, and carried to these states by a fit on their orbitals. The gap's numerical error is about ±0.11 eV, mostly from the basis. The error of the conduction bottoms' distance is about ±0.06 eV.", "With spin–orbit coupling and the spins along c, the gap is 6.15 eV, the two spins' conduction bottoms lie 0.15 eV apart and the lowest empty d level lies 0.36 eV above the bottom. The shifts are those of like states in self-consistent r²SCAN+U, at the edges' k-points and others near them in energy. That run has a U of 4 eV, starts from the collinear filling of the d orbitals, and tries no other.", "The remaining notes are on the crystal's structure and ground state.", "The crystal lies 8 meV per atom above another structure of this formula, one from Alexandria in space group P2_1/c.", "The magnetic order is undecided, since the lowest states are too close to rank with confidence.", "The gap depends on the order: in r²SCAN+U and on the same k-points, another state, with opposed spins and no net moment, has a gap that is 0.11 eV wider."]}, "run_times": {"this_property": ["Our DFT code, r²SCAN+U single point with band energies (10 atoms, 6×6×6 k-mesh, bands at 2 k-points, spin-polarised): 11 s on 4 vCPUs (Intel Xeon)."]}}